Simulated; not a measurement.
{"step": "CH3CH2CH2* → CH3CH2CH* + H*", "face": "γ-TiAl(110)", "about": "Part of a network of reactions for the thermal atomic layer deposition of TiAl on itself. The slab was cut from the crystal at rev-vdW-DF2's lattice (a = 2.808, c = 4.064 Å), and is 8.4 Å thick, with its lowest 57% of atoms held and Al outermost. Its indices are those of the usual four-atom cell, whose a is √2 times that one. In rev-vdW-DF2 it had the lowest surface energy, by only 1 to 3%, of 8 endings of 5 low-index faces that aren't polar, each in its smallest cell, at chemical potentials midway between those of the film's equilibria with its two neighbouring solids. In rev-vdW-DF2's tests of this slab with Cl, CO and an adatom, a finer k-mesh than the energies' moved an energy of adsorption by up to 0.02 eV (1.3%), a wider cell (where the site was the same) by 0.02 eV (1.4%), and more held layers by 0.09 eV (6.0%), where the percentages are of those energies' mean size. The film is taken to be this form of the crystal, though it may grow in another, or be amorphous. The clean slab has no moment in rev-vdW-DF2, but r²SCAN+rVV10 has a magnetic state that is 5 meV an atom lower, which isn't used.", "method": "Plane-wave PAW DFT in our DFT code. rev-vdW-DF2 made the structures and vibrations, from starts that learned potentials proposed, and r²SCAN+rVV10, optB88-vdW and RPBE are single points on those structures. optB88-vdW is close kin to rev-vdW-DF2, so their agreement shows little, and RPBE has no dispersion, so it binds large fragments too weakly. A star marks what is adsorbed. Each fragment is alone in its cell on a clean face, where a film that grows is crowded and rough. Energies are electronic, with no zero-point energy unless they say so. The slab is Al48Ti36, with its lowest 48 atoms held, in a cell of 1.37 nm² by 25 Å, with a dipole correction. Its k-mesh is 2×2 shifted for structures and 3×3 for energies, which are extrapolated from a Gaussian smearing of 0.2 eV. Each energy had a search for lower electronic states. rev-vdW-DF2's also tested for a magnet, and the other methods have spin only where it found one. Wavenumbers are with the slab held still, so by the reduced mass the stretch of a bond to one of its atoms is too low, by up to about half where that atom is much the lighter. Reactants and products are each at their lowest found, and apart, from runs that aren't among those timed here. Atoms count as bonded within 1.22 times the sum of their covalent radii plus 0.1 Å, and hollows of different stacking aren't told apart.", "search": "The learned potential PET-MAD began 18 scans and 40 guesses with the bonds half made, and refined the lowest, which it also tried at 24 other places. Another learned potential climbed from 32 copies of the lowest tops. DFT tried 3 of the lowest paths, and a lower one may exist. Moves between sites and conformers are taken to be faster than the step. One calculator jumped between all these structures, which is the likely cause of any warning on its trajectory's energy.", "known_errors": ["Against 15 barriers of small molecules on Ru, Rh, Ir and NiAl, derived from measurements (three are those of functionals that match molecular beams, one of them RPBE), the mean absolute error was 0.41 eV (46% of the mean size) in rev-vdW-DF2, 0.50 (55%) in r²SCAN+rVV10, 0.35 (39%) in optB88-vdW and 0.16 (18%) in RPBE. On average rev-vdW-DF2 put the 7 from the gas 0.56 eV (77%) too low, the 5 splittings on the surface 0.29 eV (31%) too low and the 3 recombinations 0.28 eV (22%) too high. In rev-vdW-DF2, 29 differences between them of over 0.2 eV (0.87 on average) were 58% off, and 86% had the right sign. So rev-vdW-DF2 missed our pass mark (0.2 eV and 25%, with differences under 50% off and 85% right in sign). RPBE met it. Trends between faces are barely tested. No measured case had a halogen, a precursor or a large ligand, or was on Mo or a silicide.", "A random 162 steps were searched again on PET-MAD alone, about three times as hard and from another seed. In rev-vdW-DF2 its top was over 0.1 eV lower (about 14% of a typical barrier) in 24, and that much higher in 11. Only 10 of the lower ones were converged saddles that lead to the products, and those were at most 0.5 eV lower.", "As a test of the program alone, VASP made r²SCAN+rVV10 single points on the same structures for 1099 steps of smaller fragments without spin. Its barriers differed from our DFT code's by a mean 0.004 eV (0.6% of their mean size), and by at most 0.03."], "outcome": "The top is a saddle that was converged on DFT's forces, with a negative curvature along its mode. DFT relaxations from its two sides gave the structures before and after it. Those could stop at 0.05 eV/Å, so either may be a shelf and no true minimum.", "top_above_the_reactants_eV": {"rev-vdW-DF2": 0.68, "r²SCAN+rVV10": 0.67, "optB88-vdW": 0.84, "RPBE": 1.26, "range": "0.59 eV, 68% of their mean size (0.17 eV without RPBE)"}, "reaction_energy_eV": {"rev-vdW-DF2": -0.58, "r²SCAN+rVV10": -0.68, "optB88-vdW": -0.46, "RPBE": 0.02, "range": "0.70 eV, 161% of their mean size (0.22 eV without RPBE)", "signs": "too near zero to tell"}, "rates": {"about": "By transition-state theory, at kT/h over the highest in free energy of the top and the two sides, with no tunnelling, diffusion or count of equivalent paths. Where two fragments meet, a constant is per site, and is to be multiplied by both coverages. The adsorbate's atoms vibrate harmonically on a rigid slab, with imaginary modes and those under 50 cm⁻¹ raised to that, which understates the entropy of what is loosely bound.", "°C": [200, 300, 400], "forward": {"rev-vdW-DF2_zero_point_change_to_the_top_eV": -0.2, "rev-vdW-DF2_prefactor_over_the_top_at_300_°C_per_s": "9.3e+11", "log10_rate_constant_per_s": {"rev-vdW-DF2": [6.8, 7.7, 8.4], "r²SCAN+rVV10": [6.9, 7.9, 8.5], "optB88-vdW": [5.2, 6.4, 7.3], "RPBE": [0.7, 2.7, 4.1], "range": [6.2, 5.2, 4.4], "range_without_RPBE": [1.7, 1.5, 1.2]}}, "backward": {"rev-vdW-DF2_zero_point_change_to_the_top_eV": -0.06, "rev-vdW-DF2_prefactor_over_the_top_at_300_°C_per_s": "1.1e+13", "log10_rate_constant_per_s": {"rev-vdW-DF2": [0.2, 2.5, 4.1], "r²SCAN+rVV10": [-0.7, 1.7, 3.5], "optB88-vdW": [-0.2, 2.2, 3.8], "RPBE": [0.4, 2.7, 4.3], "range": [1.1, 1.0, 0.8], "range_without_RPBE": [0.9, 0.8, 0.6]}}}, "in_rev-vdW-DF2": {"apart": {"CH3CH2CH2*": "C to 1 Al", "CH3CH2CH*": "C to 2 Al and 2 Ti; H to 1 Ti", "H*": "H to 1 Al and 2 Ti"}, "along_the_path": {"before": {"eV_against_the_top_on_the_structures_mesh": -0.34, "parting_C1–H2_Å": 1.14, "bonded": "C to 1 Al and 2 Ti; H to 1 Ti (×2)"}, "top": {"eV_against_the_top_on_the_structures_mesh": 0.0, "parting_C1–H2_Å": 1.5, "bonded": "C to 1 Al and 2 Ti; H to 1 Ti (×2)"}, "after": {"eV_against_the_top_on_the_structures_mesh": -1.28, "parting_C1–H2_Å": 2.85, "bonded": "C to 2 Al and 2 Ti; H to 1 Al and 2 Ti; H to 1 Ti"}}, "at_the_top": {"bonds_to_the_slab_Å": {"C1–Al(s)": [2.11], "C1–Ti(s)": [2.3, 2.32], "H2–Ti(s)": [1.81], "H3–Ti(s)": [1.89]}, "own_bonds_Å": {"C1–H3": 1.18, "C1–C4": 1.56, "C4–C7": 1.53}, "bader_charge_e": -1.5, "bader_charges_e": {"C1": -1.06, "C4": 0.05, "C7": 0.02}, "work_function_eV": {"clean": 4.29, "with_it": 3.95}, "d_band_centre_of_the_bonded_atoms_when_clean_eV": 1.13, "largest_move_of_a_slab_atom_Å": 0.36, "wavenumbers_cm-1": "994i 57 101 139 202 247 317 381 452 553 619 764 853 1013 1042 1047 1246 1287 1360 1414 1435 1440 1522 1560 2025 2823 2925 2943 2984 3007", "structure_Å": "C1 0.00 0.00 0.65; H2 -0.80 -1.26 0.48; H3 -0.44 1.10 0.65; C4 -0.06 -0.22 2.19; H5 0.35 -1.22 2.41; H6 -1.12 -0.25 2.50; C7 0.66 0.85 3.01; H8 0.51 0.67 4.08; H9 1.74 0.85 2.82; H10 0.28 1.85 2.77; Ti(s) -0.18 -1.33 -1.23; Ti(s) -0.20 1.39 -1.20; Al(s) 2.02 0.01 0.05"}}, "run_times": ["a search for a fragment's poses with the learned potential PET-MAD (94 atoms): 457 s on 16 vCPUs (AMD EPYC).", "a search for a step's saddles with the learned potential PET-MAD (94 atoms): 2,651 s on 16 vCPUs (Intel Xeon).", "rev-vdW-DF2 search for a saddle and its ends in our DFT code, with the learned potential PET-MAD choosing the steps (94 atoms): 1,354 s on 16 vCPUs (Intel Xeon).", "rev-vdW-DF2 relaxation of a slab in our DFT code (84 atoms): 24 s on 16 vCPUs (AMD EPYC).", "rev-vdW-DF2 single point on a slab in our DFT code, with a search for lower electronic states, 3 runs (84 to 94 atoms): 22 to 333 s each on 16 vCPUs (AMD EPYC).", "r²SCAN+rVV10 single point on a slab in our DFT code, with a search for lower electronic states, 2 runs (84 to 94 atoms): 85 to 146 s each on 16 vCPUs (AMD EPYC).", "optB88-vdW single point on a slab in our DFT code, with a search for lower electronic states, 2 runs (84 to 94 atoms): 35 to 43 s each on 16 vCPUs (AMD EPYC).", "RPBE single point on a slab in our DFT code, with a search for lower electronic states, 2 runs (84 to 94 atoms): 26 to 49 s each on 16 vCPUs (AMD EPYC, Intel Xeon).", "searches for saddles and their ends with a learned potential, and not DFT (94 atoms): 7 s on one shared H100.", "rev-vdW-DF2 force constants of an adsorbate by finite differences in our DFT code, 2 runs (94 atoms): 409 to 506 s each on 16 vCPUs (AMD EPYC)."]}